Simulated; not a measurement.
{"formula": "Y4AuAsTe2", "space_group": "P2/m", "property": "electric field gradients and quadrupole couplings", "method": {"name": "r²SCAN+rVV10", "program": "dft", "known_error": "These runs use's own PAW data, which differ from the ground state's."}, "notes": ["The gradients are for atoms at rest. Vzz is the tensor's principal value of largest size. A coupling is the size of eQVzz/h, for the isotope's tabulated quadrupole moment Q (Stone, IAEA, INDC(NDS)-0833, 2021). A site's number counts its element's sites in the structure's order.", "Spin–orbit coupling is left out, which can move the gradients at and beside Au and Te. In our tests it moved some heavy elements' by next to nothing, and Bi's in Bi₂Se₃ by over half."], "caution": "Some of these results are doubtful; see the notes after them.", "values": {"sites": {"Y1": {"Vzz_1e21_V_per_m2": -1.07, "asymmetry": 0.55}, "Y2": {"Vzz_1e21_V_per_m2": 0.65, "asymmetry": 0.45}, "Au": {"Vzz_1e21_V_per_m2": -20.4, "asymmetry": 0.76, "Vzz_axis": "at 71° to its shortest bond (to Y)", "isotope": "197Au", "quadrupole_coupling_size_MHz": 270, "highest_NQR_line_MHz": 147}, "As": {"Vzz_1e21_V_per_m2": 1.34, "asymmetry": 0.04, "isotope": "75As", "quadrupole_coupling_size_MHz": 10.1, "highest_NQR_line_MHz": 5.04}, "Te1": {"Vzz_1e21_V_per_m2": 2.38, "asymmetry": 0.33}, "Te2": {"Vzz_1e21_V_per_m2": -1.95, "asymmetry": 0.97}}}, "structure": {"cell": {"a": 7.429, "b": 4.158, "c": 7.415, "beta": 108.69}, "sites": [["Y", "2m", 0.223, 0, 0.7367], ["Y", "2n", 0.2225, 0.5, 0.2412], ["Au", "1a", 0, 0, 0], ["As", "1f", 0, 0.5, 0.5], ["Te", "1e", 0.5, 0.5, 0], ["Te", "1g", 0.5, 0, 0.5]], "relaxed_in": "r²SCAN+rVV10", "starting_structure": "a calculated one from the Alexandria database"}, "ground_state": {"method": "r²SCAN+rVV10", "program": "dft", "energy_above_hull_meV_per_atom": 63, "magnetic_order": "none"}, "notes_on_the_results": {"notes": ["By Löwdin's projections in the DFT code, Au's d orbitals hold 9.55 electrons, and dxy + dx²−y² − (dxz + dyz)/2 − dz² is 0.00, with z along the axis of Vzz. These counts move charge from anions to cations, so they compare only between sites with like neighbours, and to about 0.03 electron. A positive imbalance makes Vzz more positive, but uneven p orbitals, which aren't counted, often outweigh it.", "The gradient at Au is less sure than the known error says. Those of linear gold(I) were 11 to 38% too small, and those of square-planar gold(III) up to 1.9 mm/s off, most of all where the measured one is near zero.", "At Y1, Y2, As, Te1 and Te2, a coarser mesh of k-points may change the gradient by up to a quarter, or by 0.04 × 10²¹ V/m² where it is small.", "Where the asymmetry is near 1, Vzz's sign and axis say little."]}, "run_times": {"this_property": ["r²SCAN+rVV10 single point with electric field gradients (8 atoms, 1,760 k-points): 35 s on 16 vCPUs (Intel Xeon).", "r²SCAN+rVV10 single point with electric field gradients on a coarser k-mesh as a check (8 atoms, 864 k-points): 3.1 min on 4 vCPUs (Intel Xeon).", "r²SCAN+rVV10 single point (8 atoms, 384 k-points): 17 s on 16 vCPUs (AMD EPYC).", "Together these used 26 vCPU-minutes."]}}